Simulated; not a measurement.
{"material": "ScGa₂ on Ge(110)", "family": "metallic compounds on silicon and germanium", "design": {"semiconductor": "Ge", "face": "(110)", "contact": "ScGa2"}, "name": "ScGa₂ on Ge(110)", "semiconductor": "Ge", "semiconductor_face": "(110)", "contact": "ScGa2", "contact_structure": "relaxed from COD 1523235", "contact_space_group": "Imma", "spin": "none, so any magnetic order is left out", "terminating_element": null, "segregated_element": null, "method": "Periodic cells of alternating semiconductor and contact, each with two interfaces and its own orientation of the contact, which takes the strain. The learned potential PET-MAD chose each cell's endings and arrangement. Our DFT code then relaxed all but the semiconductor's middle in r²SCAN (PAW, 480 eV). A barrier joins r²SCAN's Fermi level to the bulk's HSE06 band edges through the electrostatic potential in that middle, with spin–orbit coupling in the valence edge. It and the interface energy are means of the cell's two interfaces. The interface energy is against the bulk semiconductor and the strained contact, whose strain energy is the learned potential's, at the chemical potentials given, which are in the middle of any range that is left free, and against the pure element for any added atoms. That with no reservoir has each cell at the potentials that favour it least, of those that the two crystals allow. A relaxation has settled once its forces are under 0.12 eV/Å and the next step promises under 0.03 eV, or once they are under 0.35 eV/Å and two steps have gained under 0.03 eV.", "check_against_measurements": {"summary": "This method failed its comparison with measurements on such contacts. Against published barriers of 12 compound contacts on Si and Ge, half of them sputtered nitrides and most with one reading, it was 0.30 eV off (root mean square). The difference between two contacts was 0.36 eV off, which is worse than the 0.26 eV of predicting none, and had the right sign in only 7 of 18 pairs that differ by 0.2 eV or more. Three of the nitrides, including the worst miss, had an amorphous layer at the interface, which the calculation lacks, but it fails without them too. SiGe and interface energies are unchecked. So these values are this method's, and aren't known to be a real contact's.", "properties": {}}, "known_limit": "In the comparison with measurements, six of the seven contacts on Ge whose electron barriers were calculated under 0.35 eV measure 0.49 to 0.60 eV. So a low calculated electron barrier on Ge, or a high one for holes, is probably not a real contact's.", "notes": ["every interface is clean and at 0 K; the search lets the outer 3 to 4 Å of each crystal mix, which for a reactive metal can take up most or all of the contact, as that may be only 11 Å thick", "the search is short and can miss the lowest arrangement, and the barriers have no image lowering or band bending", "the k-mesh is shifted to leave out the zone's centre, so states at a band's very edge aren't sampled; a negative barrier means that the Fermi level lies in the band, and its size is rough", "VASP supplied the band edges' small steps from the k-mesh to the true extrema, and the spin–orbit shift"], "caution": "Some of these results are doubtful; see the notes after them.", "electron_barrier_eV": 0.46, "hole_barrier_eV": 0.19, "hse06_band_gap_eV": 0.65, "interface_energy_J_per_m2": 0.56, "interface_energy_with_no_reservoir_J_per_m2": 1.13, "values_are": "means over the cells", "cells_without_a_result": 0, "barrier_standard_error_eV": 0.07, "barrier_standard_error_is": "from the 0.14 eV by which such a contact's cells usually scatter", "chemical_potentials_against_the_elements_eV": {"Ge": 0.0, "Sc": -0.96, "Ga": -0.48}, "cells": [{"contact_face": "(101)", "contact_strains_percent": [4.5, -0.7], "area_angstrom2": 91.1, "formula": "Ga36Ge110Sc27", "electron_barrier_eV": 0.44, "hole_barrier_eV": 0.22, "interface_energy_J_per_m2": 0.48, "rough_electron_barriers_at_the_semiconductors_upper_and_lower_faces_from_the_field_in_its_middle_eV": [0.35, 0.53], "depth_of_the_deepest_atom_whose_bonding_differs_from_the_bulks_angstrom": 4.0, "k_mesh": [6, 2, 1], "largest_force_eV_per_angstrom": 0.067, "relaxation_settled": true, "thickest_mixed_layer_angstrom": 2.4, "contact_atoms": 63, "contact_atoms_over_3.6_angstrom_from_the_semiconductors": 33, "structure_from_the_learned_potential": {"lattice_angstrom": [[0.0, 5.676, 0.0], [-16.053, 0.0, 0.0], [6.277, 1.876, 40.438]], "species": ["Ga", "Ga", "Ga", "Ga", "Ga", "Ga", "Ga", "Ga", "Ga", "Ga", "Ga", "Ga", "Sc", "Sc", "Sc", "Sc", "Sc", "Sc", "Ge", "Ge", "Ge", "Sc", "Ge", "Ge", "Ge", "Ge", "Ge", "Sc", "Ge", "Ge", "Ge", "Ge", "Ge", "Ge", "Ge", "Ge", "Ge", "Ge", "Ge", "Ge", "Ge", "Ge", "Ge", "Ge", "Ge", "Ge", "Ge", "Ge", "Ge", "Ge", "Ge", "Ge", "Ge", "Ge", "Ge", "Ge", "Ge", "Ge", "Ge", "Ge", "Ge", "Ge", "Ge", "Ge", "Ge", "Ge", "Ge", "Ge", "Ge", "Ge", "Ge", "Ge", "Ge", "Ge", "Ge", "Ge", "Ge", "Ge", "Ge", "Ge", "Ge", "Ge", "Ge", "Ge", "Ge", "Ge", "Ge", "Ge", "Ge", "Ge", "Ge", "Ge", "Ge", "Ge", "Ge", "Ge", "Ge", "Ge", "Ge", "Ge", "Ge", "Ge", "Ge", "Ge", "Ge", "Ge", "Ge", "Ge", "Ge", "Ge", "Ge", "Ge", "Ge", "Ge", "Ge", "Ge", "Ge", "Ge", "Ge", "Ge", "Ge", "Ge", "Ge", "Ge", "Sc", "Sc", "Ge", "Sc", "Sc", "Ge", "Ge", "Ge", "Ge", "Ge", "Sc", "Sc", "Sc", "Ga", "Ga", "Ga", "Ga", "Ga", "Ga", "Ga", "Ga", "Ga", "Ga", "Ga", "Ga", "Sc", "Sc", "Sc", "Sc", "Sc", "Sc", "Ga", "Ga", "Ga", "Ga", "Ga", "Ga", "Ga", "Ga", "Ga", "Ga", "Ga", "Ga", "Sc", "Sc", "Sc", "Sc", "Sc", "Sc"], "cartesian_positions_angstrom": [[-0.887, 0.104, -18.715], [-3.089, 4.346, -18.678], [-13.707, 2.425, -18.602], [-11.568, 3.905, -18.453], [-6.189, 2.018, -18.455], [-8.421, 0.544, -18.326], [-1.665, 2.412, -17.81], [-15.616, 3.964, -17.575], [-12.494, 0.581, -17.265], [-4.781, 0.113, -17.254], [-6.984, 4.426, -17.078], [-10.349, 2.047, -17.022], [-15.331, 1.18, -16.616], [-4.243, 2.876, -16.529], [-9.998, 4.845, -16.345], [-2.15, 5.569, -16.119], [-13.192, 3.778, -16.013], [-7.626, 1.937, -15.865], [-1.616, 2.785, -15.38], [-15.723, 4.521, -14.986], [-8.004, 5.096, -14.523], [-5.269, 5.218, -14.486], [-13.646, 1.467, -14.454], [-9.867, 1.371, -14.314], [-11.831, 5.491, -14.236], [-5.396, 2.292, -14.174], [-3.078, 1.24, -13.825], [-0.22, 1.267, -13.437], [-0.025, 4.296, -12.284], [-14.025, 2.768, -12.221], [-8.04, 4.244, -12.161], [-9.999, 2.725, -12.151], [-11.985, 4.204, -12.132], [-4.024, 4.552, -12.054], [-2.186, 2.891, -12.004], [-5.953, 2.989, -11.918], [-14.042, 1.398, -10.132], [-0.005, 5.633, -10.117], [-8.038, 5.664, -10.113], [-10.05, 1.386, -10.083], [-12.046, 5.614, -10.09], [-6.02, 1.419, -10.022], [-1.979, 1.471, -9.991], [-3.98, 0.066, -9.95], [-14.045, 2.803, -8.071], [-10.038, 2.82, -8.058], [-8.041, 4.273, -8.061], [-16.026, 4.276, -8.048], [-12.046, 4.244, -8.041], [-6.04, 2.844, -8.025], [-4.014, 4.253, -8.01], [-1.977, 2.873, -7.993], [-14.047, 1.419, -6.02], [-10.033, 1.419, -6.02], [-6.02, 1.419, -6.02], [-2.007, 1.419, -6.02], [-12.04, 0.0, -6.02], [-8.027, 0.0, -6.02], [-4.013, 0.0, -6.02], [0.0, 0.0, -6.02], [-12.04, 4.257, -4.013], [-8.027, 4.257, -4.013], [-4.013, 4.257, -4.013], [0.0, 4.257, -4.013], [-10.033, 2.838, -4.013], [-6.02, 2.838, -4.013], [-2.007, 2.838, -4.013], [-14.047, 2.838, -4.013], [-10.033, 1.419, -2.007], [-6.02, 1.419, -2.007], [-2.007, 1.419, -2.007], [-14.047, 1.419, -2.007], [-8.027, 0.0, -2.007], [-4.013, 0.0, -2.007], [0.0, 0.0, -2.007], [-12.04, 0.0, -2.007], [-8.027, 4.257, 0.0], [-4.013, 4.257, 0.0], [0.0, 4.257, 0.0], [-12.04, 4.257, 0.0], [-6.02, 2.838, 0.0], [-2.007, 2.838, 0.0], [-14.047, 2.838, 0.0], [-10.033, 2.838, 0.0], [-6.02, 1.419, 2.007], [-2.007, 1.419, 2.007], [-14.047, 1.419, 2.007], [-10.033, 1.419, 2.007], [-4.013, 0.0, 2.007], [0.0, 0.0, 2.007], [-12.04, 0.0, 2.007], [-8.027, 0.0, 2.007], [-4.013, 4.257, 4.013], [0.0, 4.257, 4.013], [-12.04, 4.257, 4.013], [-8.027, 4.257, 4.013], [-2.007, 2.838, 4.013], [-14.047, 2.838, 4.013], [-10.033, 2.838, 4.013], [-6.02, 2.838, 4.013], [-2.007, 1.419, 6.02], [-14.047, 1.419, 6.02], [-10.033, 1.419, 6.02], [-6.02, 1.419, 6.02], [0.0, 0.0, 6.02], [-12.04, 0.0, 6.02], [-8.027, 0.0, 6.02], [-4.013, 0.0, 6.02], [-3.982, 4.229, 7.97], [-8.095, 4.228, 8.026], [-6.048, 2.817, 8.009], [-12.105, 4.236, 8.048], [-1.936, 2.862, 8.034], [-15.979, 4.276, 8.069], [-10.119, 2.784, 8.109], [-14.054, 2.743, 8.093], [-3.812, 0.048, 9.908], [-8.06, 5.725, 9.999], [-1.834, 1.457, 10.067], [-10.202, 1.31, 10.161], [-5.87, 1.493, 10.149], [-15.915, 5.587, 10.208], [-12.145, 5.396, 10.237], [-13.942, 1.5, 10.294], [-5.855, 4.198, 10.54], [-13.309, 3.571, 12.248], [-2.231, 2.605, 12.302], [-7.839, 1.562, 12.358], [-2.726, 5.36, 12.414], [-0.109, 4.14, 12.4], [-7.783, 4.366, 12.484], [-10.739, 2.221, 12.497], [-5.506, 0.008, 12.853], [-12.814, 0.743, 12.885], [-15.584, 1.138, 13.389], [-10.302, 4.828, 13.598], [-4.822, 2.747, 13.669], [-2.145, 1.381, 14.669], [-15.029, 3.652, 14.735], [-9.547, 1.72, 14.752], [-7.454, 3.111, 14.829], [-12.89, 4.899, 14.889], [-4.174, 5.493, 14.934], [-13.63, 1.62, 15.647], [-0.851, 5.139, 15.766], [-8.231, 5.431, 15.72], [-2.892, 3.539, 15.836], [-6.114, 1.239, 15.922], [-11.454, 3.064, 15.772], [-0.399, 2.256, 16.786], [-11.052, 0.293, 16.8], [-5.691, 4.085, 16.902], [-14.448, 5.003, 17.314], [-8.99, 3.124, 17.295], [-3.617, 1.194, 17.406], [-11.801, 3.564, 18.251], [-6.331, 1.683, 18.423], [-1.104, 5.543, 18.334], [-13.995, 2.126, 18.199], [-8.501, 0.23, 18.233], [-3.142, 3.924, 18.383], [-1.879, 2.041, 19.593], [-12.613, 0.241, 19.284], [-7.19, 4.003, 19.364], [-15.858, 3.628, 19.442], [-10.398, 1.678, 19.287], [-4.978, 5.432, 19.503], [-15.364, 0.741, 20.406], [-9.957, 4.479, 20.262], [-4.618, 2.59, 20.535], [-13.295, 3.374, 20.784], [-7.846, 1.533, 20.852], [-2.476, 5.262, 21.151]]}, "structure_relaxed_in_r2scan": {"lattice_angstrom": [[0.0, 5.676, 0.0], [-16.053, 0.0, 0.0], [6.257, 1.925, 40.408]], "species": ["Ga", "Ga", "Ga", "Ga", "Ga", "Ga", "Ga", "Ga", "Ga", "Ga", "Ga", "Ga", "Sc", "Sc", "Sc", "Sc", "Sc", "Sc", "Ge", "Ge", "Ge", "Sc", "Ge", "Ge", "Ge", "Ge", "Ge", "Sc", "Ge", "Ge", "Ge", "Ge", "Ge", "Ge", "Ge", "Ge", "Ge", "Ge", "Ge", "Ge", "Ge", "Ge", "Ge", "Ge", "Ge", "Ge", "Ge", "Ge", "Ge", "Ge", "Ge", "Ge", "Ge", "Ge", "Ge", "Ge", "Ge", "Ge", "Ge", "Ge", "Ge", "Ge", "Ge", "Ge", "Ge", "Ge", "Ge", "Ge", "Ge", "Ge", "Ge", "Ge", "Ge", "Ge", "Ge", "Ge", "Ge", "Ge", "Ge", "Ge", "Ge", "Ge", "Ge", "Ge", "Ge", "Ge", "Ge", "Ge", "Ge", "Ge", "Ge", "Ge", "Ge", "Ge", "Ge", "Ge", "Ge", "Ge", "Ge", "Ge", "Ge", "Ge", "Ge", "Ge", "Ge", "Ge", "Ge", "Ge", "Ge", "Ge", "Ge", "Ge", "Ge", "Ge", "Ge", "Ge", "Ge", "Ge", "Ge", "Ge", "Ge", "Ge", "Ge", "Ge", "Sc", "Sc", "Ge", "Sc", "Sc", "Ge", "Ge", "Ge", "Ge", "Ge", "Sc", "Sc", "Sc", "Ga", "Ga", "Ga", "Ga", "Ga", "Ga", "Ga", "Ga", "Ga", "Ga", "Ga", "Ga", "Sc", "Sc", "Sc", "Sc", "Sc", "Sc", "Ga", "Ga", "Ga", "Ga", "Ga", "Ga", "Ga", "Ga", "Ga", "Ga", "Ga", "Ga", "Sc", "Sc", "Sc", "Sc", "Sc", "Sc"], "cartesian_positions_angstrom": [[-0.875, 0.088, -18.676], [-3.079, 4.38, -18.655], [-13.675, 2.426, -18.612], [-11.598, 3.942, -18.385], [-6.215, 2.047, -18.433], [-8.4, 0.552, -18.33], [-1.659, 2.403, -17.794], [-15.606, 3.903, -17.586], [-12.462, 0.586, -17.324], [-4.793, 0.125, -17.277], [-6.983, 4.402, -17.153], [-10.342, 2.083, -17.052], [-15.297, 1.115, -16.608], [-4.25, 2.885, -16.524], [-9.98, 4.904, -16.297], [-2.154, 5.61, -16.154], [-13.209, 3.801, -15.976], [-7.584, 1.917, -15.867], [-1.557, 2.787, -15.386], [-15.788, 4.528, -14.926], [-7.98, 5.127, -14.466], [-5.246, 5.284, -14.475], [-13.679, 1.532, -14.397], [-9.854, 1.401, -14.284], [-11.855, 5.568, -14.219], [-5.392, 2.372, -14.165], [-3.08, 1.343, -13.862], [-0.217, 1.257, -13.474], [-0.025, 4.248, -12.262], [-14.021, 2.771, -12.164], [-8.049, 4.236, -12.122], [-10.01, 2.733, -12.122], [-11.988, 4.229, -12.134], [-4.045, 4.542, -12.045], [-2.214, 2.894, -11.991], [-5.956, 2.987, -11.867], [-14.04, 1.385, -10.106], [-0.015, 5.621, -10.09], [-8.05, 5.657, -10.086], [-10.052, 1.382, -10.065], [-12.04, 5.612, -10.071], [-6.033, 1.395, -10.008], [-1.998, 1.45, -9.992], [-3.994, 0.048, -9.941], [-14.045, 2.801, -8.06], [-10.04, 2.821, -8.052], [-8.042, 4.259, -8.05], [-16.031, 4.261, -8.028], [-12.046, 4.24, -8.034], [-6.042, 2.84, -8.024], [-4.018, 4.243, -8.004], [-1.98, 2.865, -7.998], [-14.047, 1.419, -6.02], [-10.033, 1.419, -6.02], [-6.02, 1.419, -6.02], [-2.007, 1.419, -6.02], [-12.04, 0.0, -6.02], [-8.027, 0.0, -6.02], [-4.013, 0.0, -6.02], [0.0, 0.0, -6.02], [-12.04, 4.257, -4.013], [-8.027, 4.257, -4.013], [-4.013, 4.257, -4.013], [0.0, 4.257, -4.013], [-10.033, 2.838, -4.013], [-6.02, 2.838, -4.013], [-2.007, 2.838, -4.013], [-14.047, 2.838, -4.013], [-10.033, 1.419, -2.007], [-6.02, 1.419, -2.007], [-2.007, 1.419, -2.007], [-14.047, 1.419, -2.007], [-8.027, 0.0, -2.007], [-4.013, 0.0, -2.007], [0.0, 0.0, -2.007], [-12.04, 0.0, -2.007], [-8.027, 4.257, 0.0], [-4.013, 4.257, 0.0], [0.0, 4.257, 0.0], [-12.04, 4.257, 0.0], [-6.02, 2.838, 0.0], [-2.007, 2.838, 0.0], [-14.047, 2.838, 0.0], [-10.033, 2.838, 0.0], [-6.02, 1.419, 2.007], [-2.007, 1.419, 2.007], [-14.047, 1.419, 2.007], [-10.033, 1.419, 2.007], [-4.013, 0.0, 2.007], [0.0, 0.0, 2.007], [-12.04, 0.0, 2.007], [-8.027, 0.0, 2.007], [-4.013, 4.257, 4.013], [0.0, 4.257, 4.013], [-12.04, 4.257, 4.013], [-8.027, 4.257, 4.013], [-2.007, 2.838, 4.013], [-14.047, 2.838, 4.013], [-10.033, 2.838, 4.013], [-6.02, 2.838, 4.013], [-2.007, 1.419, 6.02], [-14.047, 1.419, 6.02], [-10.033, 1.419, 6.02], [-6.02, 1.419, 6.02], [0.0, 0.0, 6.02], [-12.04, 0.0, 6.02], [-8.027, 0.0, 6.02], [-4.013, 0.0, 6.02], [-3.971, 4.247, 7.966], [-8.085, 4.238, 8.027], [-6.035, 2.823, 8.013], [-12.101, 4.233, 8.028], [-1.938, 2.868, 8.028], [-15.98, 4.272, 8.05], [-10.113, 2.778, 8.119], [-14.062, 2.743, 8.078], [-3.844, 0.054, 9.896], [-8.052, 5.738, 10.009], [-1.844, 1.444, 10.063], [-10.232, 1.277, 10.155], [-5.874, 1.497, 10.165], [-15.909, 5.581, 10.166], [-12.171, 5.357, 10.224], [-13.945, 1.519, 10.286], [-5.883, 4.173, 10.505], [-13.306, 3.574, 12.246], [-2.188, 2.582, 12.294], [-7.822, 1.56, 12.361], [-2.75, 5.338, 12.389], [-0.107, 4.119, 12.353], [-7.789, 4.336, 12.45], [-10.738, 2.218, 12.477], [-5.475, -0.054, 12.841], [-12.747, 0.683, 12.893], [-15.534, 1.043, 13.446], [-10.242, 4.756, 13.68], [-4.759, 2.646, 13.724], [-2.124, 1.396, 14.665], [-15.043, 3.624, 14.724], [-9.548, 1.734, 14.738], [-7.462, 3.118, 14.807], [-12.927, 4.884, 14.905], [-4.139, 5.512, 14.933], [-13.569, 1.631, 15.613], [-0.88, 5.11, 15.769], [-8.222, 5.463, 15.706], [-2.904, 3.537, 15.836], [-6.136, 1.251, 15.937], [-11.462, 3.09, 15.821], [-0.381, 2.248, 16.771], [-11.068, 0.297, 16.783], [-5.666, 4.084, 16.877], [-14.46, 5.058, 17.312], [-9.006, 3.161, 17.287], [-3.663, 1.235, 17.416], [-11.816, 3.621, 18.293], [-6.374, 1.705, 18.423], [-1.128, 5.57, 18.326], [-13.976, 2.163, 18.19], [-8.524, 0.26, 18.226], [-3.168, 3.969, 18.38], [-1.872, 2.08, 19.531], [-12.606, 0.262, 19.277], [-7.186, 4.021, 19.314], [-15.868, 3.645, 19.428], [-10.425, 1.703, 19.289], [-5.024, 5.481, 19.527], [-15.378, 0.763, 20.388], [-9.947, 4.481, 20.27], [-4.64, 2.626, 20.51], [-13.31, 3.45, 20.758], [-7.858, 1.579, 20.836], [-2.513, 5.324, 21.073]]}}, {"contact_face": "(110)", "contact_strains_percent": [2.8, -3.2], "area_angstrom2": 91.1, "formula": "Ga41Ge105Sc27", "electron_barrier_eV": 0.49, "hole_barrier_eV": 0.16, "interface_energy_J_per_m2": 0.51, "k_mesh": [6, 2, 1], "largest_force_eV_per_angstrom": 0.053, "relaxation_settled": true, "thickest_mixed_layer_angstrom": 2.4, "contact_atoms": 68, "contact_atoms_over_3.6_angstrom_from_the_semiconductors": 37, "structure_from_the_learned_potential": {"lattice_angstrom": [[0.0, 5.676, 0.0], [-16.053, 0.0, 0.0], [-4.986, 1.276, 39.891]], "species": ["Ga", "Ga", "Ga", "Ga", "Ga", "Ga", "Sc", "Sc", "Sc", "Ga", "Ge", "Ga", "Ga", "Ga", "Ga", "Sc", "Sc", "Sc", "Ge", "Ge", "Ge", "Ge", "Sc", "Ge", "Ge", "Ge", "Ge", "Ge", "Ge", "Ge", "Ge", "Ge", "Ge", "Ge", "Ge", "Ge", "Ge", "Ge", "Ge", "Ge", "Ge", "Ge", "Ge", "Ge", "Ge", "Ge", "Ge", "Ge", "Ge", "Ge", "Ge", "Ge", "Ge", "Ge", "Ge", "Ge", "Ge", "Ge", "Ge", "Ge", "Ge", "Ge", "Ge", "Ge", "Ge", "Ge", "Ge", "Ge", "Ge", "Ge", "Ge", "Ge", "Ge", "Ge", "Ge", "Ge", "Ge", "Ge", "Ge", "Ge", "Ge", "Ge", "Ge", "Ge", "Ge", "Ge", "Ge", "Ge", "Ge", "Ge", "Ge", "Ge", "Ge", "Ge", "Ge", "Ge", "Ge", "Ge", "Ge", "Ge", "Ge", "Ge", "Ge", "Ge", "Ge", "Ge", "Ge", "Ge", "Ge", "Ge", "Ge", "Ge", "Ge", "Ge", "Ge", "Ge", "Ge", "Ge", "Ge", "Sc", "Sc", "Ga", "Ge", "Ge", "Ge", "Sc", "Sc", "Sc", "Ga", "Ge", "Ga", "Ga", "Ga", "Ga", "Sc", "Sc", "Sc", "Ga", "Ga", "Ga", "Ga", "Ga", "Ga", "Sc", "Sc", "Sc", "Ga", "Ga", "Ga", "Ga", "Ga", "Ga", "Sc", "Sc", "Sc", "Ga", "Ga", "Ga", "Ga", "Ga", "Ga", "Sc", "Sc", "Sc", "Ga", "Ga", "Ga", "Ga", "Ga", "Ga", "Sc", "Sc", "Sc"], "cartesian_positions_angstrom": [[-0.777, 3.937, -17.705], [-6.157, 4.035, -17.59], [-11.595, 4.134, -17.564], [-9.502, 2.708, -17.284], [-4.062, 2.542, -17.308], [-14.691, 2.656, -17.278], [-1.139, 1.089, -16.712], [-11.984, 1.274, -16.539], [-6.484, 1.118, -16.508], [-2.426, 4.167, -15.859], [-14.735, 0.61, -15.771], [-7.724, 3.616, -15.677], [-9.304, 0.809, -15.634], [-13.218, 4.169, -15.635], [-3.805, 0.669, -15.55], [-5.022, 3.756, -14.808], [-10.545, 4.105, -14.722], [-15.69, 3.279, -14.664], [-2.166, 2.172, -14.355], [-7.684, 5.458, -14.018], [-11.149, 1.399, -13.983], [-5.557, 1.03, -13.747], [-13.619, 0.206, -13.359], [-14.056, 2.736, -12.209], [-4.079, 4.527, -12.223], [-15.945, 4.491, -12.202], [-1.984, 3.11, -12.088], [-10.107, 2.659, -12.084], [-11.999, 4.189, -12.06], [-8.032, 4.083, -12.009], [-5.896, 2.791, -11.966], [-1.974, 1.482, -10.15], [-14.055, 1.471, -10.066], [-16.03, 0.024, -10.069], [-3.986, 0.031, -10.067], [-12.078, 5.644, -10.058], [-8.032, 5.618, -10.043], [-10.052, 1.351, -10.011], [-6.011, 1.389, -9.967], [-1.99, 2.814, -8.063], [-3.979, 4.266, -8.055], [-0.005, 4.27, -8.047], [-14.052, 2.841, -8.031], [-10.045, 2.832, -8.034], [-12.053, 4.261, -8.028], [-8.031, 4.245, -8.013], [-6.007, 2.858, -8.008], [-14.047, 1.419, -6.02], [-10.033, 1.419, -6.02], [-6.02, 1.419, -6.02], [-2.007, 1.419, -6.02], [-12.04, 0.0, -6.02], [-8.027, 0.0, -6.02], [-4.013, 0.0, -6.02], [0.0, 0.0, -6.02], [-12.04, 4.257, -4.013], [-8.027, 4.257, -4.013], [-4.013, 4.257, -4.013], [0.0, 4.257, -4.013], [-10.033, 2.838, -4.013], [-6.02, 2.838, -4.013], [-2.007, 2.838, -4.013], [-14.047, 2.838, -4.013], [-10.033, 1.419, -2.007], [-6.02, 1.419, -2.007], [-2.007, 1.419, -2.007], [-14.047, 1.419, -2.007], [-8.027, 0.0, -2.007], [-4.013, 0.0, -2.007], [0.0, 0.0, -2.007], [-12.04, 0.0, -2.007], [-8.027, 4.257, 0.0], [-4.013, 4.257, 0.0], [0.0, 4.257, 0.0], [-12.04, 4.257, 0.0], [-6.02, 2.838, 0.0], [-2.007, 2.838, 0.0], [-14.047, 2.838, 0.0], [-10.033, 2.838, 0.0], [-6.02, 1.419, 2.007], [-2.007, 1.419, 2.007], [-14.047, 1.419, 2.007], [-10.033, 1.419, 2.007], [-4.013, 0.0, 2.007], [0.0, 0.0, 2.007], [-12.04, 0.0, 2.007], [-8.027, 0.0, 2.007], [-4.013, 4.257, 4.013], [0.0, 4.257, 4.013], [-12.04, 4.257, 4.013], [-8.027, 4.257, 4.013], [-2.007, 2.838, 4.013], [-14.047, 2.838, 4.013], [-10.033, 2.838, 4.013], [-6.02, 2.838, 4.013], [-2.007, 1.419, 6.02], [-14.047, 1.419, 6.02], [-10.033, 1.419, 6.02], [-6.02, 1.419, 6.02], [0.0, 0.0, 6.02], [-12.04, 0.0, 6.02], [-8.027, 0.0, 6.02], [-4.013, 0.0, 6.02], [-2.047, 2.835, 8.018], [-5.982, 2.867, 8.002], [-7.997, 4.26, 8.035], [-12.043, 4.2, 8.029], [-16.096, 4.242, 8.04], [-4.007, 4.311, 8.021], [-9.998, 2.81, 8.07], [-14.08, 2.77, 8.117], [-5.988, 1.532, 10.043], [-12.035, 5.631, 10.046], [-2.098, 1.521, 10.105], [-7.874, 5.655, 10.082], [-9.972, 1.408, 10.142], [-0.175, 5.598, 10.117], [-4.07, 5.571, 10.141], [-14.092, 1.308, 10.2], [-14.847, 3.486, 11.617], [-4.255, 3.136, 11.465], [-1.425, 4.05, 11.876], [-6.537, 4.642, 11.942], [-12.179, 4.21, 12.06], [-9.828, 2.879, 12.183], [-12.361, 1.453, 12.747], [-7.094, 1.701, 12.764], [-1.676, 1.438, 12.926], [-15.068, 1.55, 13.74], [-3.118, 4.752, 13.575], [-4.404, 1.408, 13.68], [-8.432, 4.609, 13.565], [-13.883, 4.989, 13.745], [-9.698, 1.147, 13.948], [-5.713, 4.281, 14.516], [-0.367, 4.28, 14.619], [-11.075, 4.354, 14.654], [-13.494, 3.011, 15.262], [-2.758, 2.831, 15.25], [-8.128, 2.815, 15.339], [-0.652, 1.434, 15.664], [-6.038, 1.371, 15.582], [-11.475, 1.489, 15.672], [-3.168, 5.66, 16.256], [-13.882, 5.726, 16.425], [-8.524, 5.624, 16.342], [-15.185, 3.099, 17.092], [-9.867, 3.098, 17.092], [-4.488, 3.078, 16.999], [-5.858, 5.206, 17.307], [-0.502, 5.253, 17.354], [-11.204, 5.297, 17.389], [-1.831, 2.705, 18.083], [-12.533, 2.722, 18.128], [-7.169, 2.649, 18.058], [-4.3, 1.219, 18.676], [-14.98, 1.265, 18.802], [-9.629, 1.24, 18.786], [-2.202, 5.53, 19.114], [-12.888, 5.521, 19.2], [-7.55, 5.456, 19.13], [-4.654, 4.012, 19.781], [-15.358, 4.097, 19.854], [-10.02, 4.046, 19.834], [-0.631, 1.523, 20.567], [-11.333, 1.495, 20.594], [-5.971, 1.43, 20.497], [-7.353, 3.573, 20.795], [-1.999, 3.667, 20.782], [-12.703, 3.656, 20.88], [-3.308, 1.099, 21.469], [-14.021, 1.132, 21.602], [-8.664, 1.024, 21.602]]}, "structure_relaxed_in_r2scan": {"lattice_angstrom": [[0.0, 5.676, 0.0], [-16.053, 0.0, 0.0], [-4.952, 1.258, 39.837]], "species": ["Ga", "Ga", "Ga", "Ga", "Ga", "Ga", "Sc", "Sc", "Sc", "Ga", "Ge", "Ga", "Ga", "Ga", "Ga", "Sc", "Sc", "Sc", "Ge", "Ge", "Ge", "Ge", "Sc", "Ge", "Ge", "Ge", "Ge", "Ge", "Ge", "Ge", "Ge", "Ge", "Ge", "Ge", "Ge", "Ge", "Ge", "Ge", "Ge", "Ge", "Ge", "Ge", "Ge", "Ge", "Ge", "Ge", "Ge", "Ge", "Ge", "Ge", "Ge", "Ge", "Ge", "Ge", "Ge", "Ge", "Ge", "Ge", "Ge", "Ge", "Ge", "Ge", "Ge", "Ge", "Ge", "Ge", "Ge", "Ge", "Ge", "Ge", "Ge", "Ge", "Ge", "Ge", "Ge", "Ge", "Ge", "Ge", "Ge", "Ge", "Ge", "Ge", "Ge", "Ge", "Ge", "Ge", "Ge", "Ge", "Ge", "Ge", "Ge", "Ge", "Ge", "Ge", "Ge", "Ge", "Ge", "Ge", "Ge", "Ge", "Ge", "Ge", "Ge", "Ge", "Ge", "Ge", "Ge", "Ge", "Ge", "Ge", "Ge", "Ge", "Ge", "Ge", "Ge", "Ge", "Ge", "Ge", "Ge", "Sc", "Sc", "Ga", "Ge", "Ge", "Ge", "Sc", "Sc", "Sc", "Ga", "Ge", "Ga", "Ga", "Ga", "Ga", "Sc", "Sc", "Sc", "Ga", "Ga", "Ga", "Ga", "Ga", "Ga", "Sc", "Sc", "Sc", "Ga", "Ga", "Ga", "Ga", "Ga", "Ga", "Sc", "Sc", "Sc", "Ga", "Ga", "Ga", "Ga", "Ga", "Ga", "Sc", "Sc", "Sc", "Ga", "Ga", "Ga", "Ga", "Ga", "Ga", "Sc", "Sc", "Sc"], "cartesian_positions_angstrom": [[-0.803, 3.967, -17.671], [-6.196, 4.03, -17.602], [-11.626, 4.125, -17.575], [-9.505, 2.687, -17.245], [-4.046, 2.592, -17.247], [-14.672, 2.727, -17.223], [-1.147, 1.137, -16.689], [-12.001, 1.282, -16.506], [-6.498, 1.164, -16.592], [-2.452, 4.229, -15.812], [-14.74, 0.692, -15.724], [-7.795, 3.711, -15.726], [-9.327, 0.782, -15.652], [-13.264, 4.265, -15.673], [-3.825, 0.733, -15.458], [-5.056, 3.884, -14.795], [-10.605, 4.15, -14.695], [-15.689, 3.269, -14.595], [-2.194, 2.221, -14.346], [-7.753, 5.437, -14.0], [-11.159, 1.42, -13.973], [-5.83, 1.289, -13.931], [-13.622, 0.212, -13.327], [-14.024, 2.747, -12.169], [-4.011, 4.49, -12.229], [-15.942, 4.46, -12.145], [-1.974, 3.044, -12.044], [-10.095, 2.663, -12.069], [-11.979, 4.21, -12.04], [-8.0, 4.075, -11.976], [-5.858, 2.79, -11.938], [-1.974, 1.45, -10.11], [-14.041, 1.476, -10.039], [-16.014, 0.025, -10.037], [-3.985, -0.002, -10.075], [-12.063, 5.65, -10.04], [-8.025, 5.603, -10.019], [-10.035, 1.342, -10.004], [-6.002, 1.354, -9.963], [-1.99, 2.819, -8.053], [-3.978, 4.259, -8.048], [-0.0, 4.26, -8.034], [-14.041, 2.848, -8.011], [-10.029, 2.828, -8.032], [-12.037, 4.254, -8.02], [-8.02, 4.231, -7.998], [-6.002, 2.844, -8.014], [-14.047, 1.419, -6.02], [-10.033, 1.419, -6.02], [-6.02, 1.419, -6.02], [-2.007, 1.419, -6.02], [-12.04, 0.0, -6.02], [-8.027, 0.0, -6.02], [-4.013, 0.0, -6.02], [0.0, 0.0, -6.02], [-12.04, 4.257, -4.013], [-8.027, 4.257, -4.013], [-4.013, 4.257, -4.013], [0.0, 4.257, -4.013], [-10.033, 2.838, -4.013], [-6.02, 2.838, -4.013], [-2.007, 2.838, -4.013], [-14.047, 2.838, -4.013], [-10.033, 1.419, -2.007], [-6.02, 1.419, -2.007], [-2.007, 1.419, -2.007], [-14.047, 1.419, -2.007], [-8.027, 0.0, -2.007], [-4.013, 0.0, -2.007], [0.0, 0.0, -2.007], [-12.04, 0.0, -2.007], [-8.027, 4.257, 0.0], [-4.013, 4.257, 0.0], [0.0, 4.257, 0.0], [-12.04, 4.257, 0.0], [-6.02, 2.838, 0.0], [-2.007, 2.838, 0.0], [-14.047, 2.838, 0.0], [-10.033, 2.838, 0.0], [-6.02, 1.419, 2.007], [-2.007, 1.419, 2.007], [-14.047, 1.419, 2.007], [-10.033, 1.419, 2.007], [-4.013, 0.0, 2.007], [0.0, 0.0, 2.007], [-12.04, 0.0, 2.007], [-8.027, 0.0, 2.007], [-4.013, 4.257, 4.013], [0.0, 4.257, 4.013], [-12.04, 4.257, 4.013], [-8.027, 4.257, 4.013], [-2.007, 2.838, 4.013], [-14.047, 2.838, 4.013], [-10.033, 2.838, 4.013], [-6.02, 2.838, 4.013], [-2.007, 1.419, 6.02], [-14.047, 1.419, 6.02], [-10.033, 1.419, 6.02], [-6.02, 1.419, 6.02], [0.0, 0.0, 6.02], [-12.04, 0.0, 6.02], [-8.027, 0.0, 6.02], [-4.013, 0.0, 6.02], [-2.02, 2.87, 7.996], [-5.971, 2.889, 8.006], [-7.996, 4.265, 8.035], [-12.021, 4.208, 8.024], [-16.078, 4.274, 8.05], [-3.983, 4.346, 8.03], [-9.988, 2.81, 8.066], [-14.058, 2.78, 8.117], [-5.984, 1.534, 10.034], [-11.997, 5.631, 10.035], [-2.062, 1.572, 10.069], [-7.856, 5.657, 10.09], [-9.953, 1.447, 10.156], [-0.13, 5.603, 10.17], [-4.034, 5.616, 10.181], [-14.047, 1.31, 10.184], [-14.923, 3.341, 11.681], [-4.29, 3.109, 11.487], [-1.457, 4.037, 11.925], [-6.556, 4.568, 11.946], [-12.275, 4.161, 11.989], [-9.929, 2.869, 12.241], [-12.405, 1.401, 12.788], [-7.14, 1.61, 12.755], [-1.703, 1.348, 12.878], [-15.097, 1.39, 13.729], [-3.186, 4.684, 13.606], [-4.405, 1.367, 13.672], [-8.484, 4.523, 13.537], [-13.865, 4.881, 13.755], [-9.71, 1.062, 13.889], [-5.78, 4.246, 14.528], [-0.41, 4.236, 14.64], [-11.136, 4.282, 14.636], [-13.557, 2.875, 15.23], [-2.809, 2.766, 15.244], [-8.188, 2.736, 15.319], [-0.646, 1.421, 15.67], [-6.045, 1.349, 15.572], [-11.449, 1.414, 15.655], [-3.174, 5.61, 16.276], [-13.879, 5.659, 16.389], [-8.538, 5.564, 16.321], [-15.206, 3.072, 17.09], [-9.91, 3.038, 17.078], [-4.522, 3.057, 17.018], [-5.853, 5.203, 17.286], [-0.504, 5.238, 17.334], [-11.189, 5.238, 17.355], [-1.865, 2.729, 18.046], [-12.556, 2.695, 18.075], [-7.202, 2.66, 18.029], [-4.331, 1.201, 18.674], [-15.004, 1.22, 18.772], [-9.648, 1.195, 18.765], [-2.204, 5.534, 19.101], [-12.889, 5.496, 19.155], [-7.553, 5.455, 19.104], [-4.64, 4.003, 19.767], [-15.35, 4.044, 19.842], [-10.009, 4.0, 19.826], [-0.667, 1.51, 20.531], [-11.353, 1.465, 20.56], [-6.001, 1.432, 20.497], [-7.326, 3.601, 20.775], [-1.978, 3.674, 20.752], [-12.692, 3.632, 20.814], [-3.329, 1.132, 21.443], [-14.042, 1.111, 21.56], [-8.671, 1.043, 21.584]]}}, {"contact_face": "(110)", "contact_strains_percent": [2.0, -2.5], "area_angstrom2": 91.1, "formula": "Ga41Ge105Sc26", "electron_barrier_eV": 0.5, "hole_barrier_eV": 0.15, "interface_energy_J_per_m2": 0.68, "rough_electron_barriers_at_the_semiconductors_upper_and_lower_faces_from_the_field_in_its_middle_eV": [0.44, 0.56], "k_mesh": [4, 2, 1], "largest_force_eV_per_angstrom": 0.055, "relaxation_settled": true, "thickest_mixed_layer_angstrom": 2.6, "contact_atoms": 67, "contact_atoms_over_3.6_angstrom_from_the_semiconductors": 35, "structure_from_the_learned_potential": {"lattice_angstrom": [[-8.027, 0.0, 0.0], [-4.013, -11.351, 0.0], [-0.464, 3.789, 39.622]], "species": ["Ga", "Ga", "Ga", "Ga", "Ga", "Ga", "Sc", "Sc", "Sc", "Ga", "Ge", "Ga", "Ga", "Ga", "Ga", "Sc", "Sc", "Sc", "Ge", "Ge", "Ge", "Sc", "Ge", "Ge", "Ge", "Ge", "Ge", "Ge", "Ge", "Ge", "Ge", "Ge", "Ge", "Ge", "Ge", "Ge", "Ge", "Ge", "Ge", "Ge", "Ge", "Ge", "Ge", "Ge", "Ge", "Ge", "Ge", "Ge", "Ge", "Ge", "Ge", "Ge", "Ge", "Ge", "Ge", "Ge", "Ge", "Ge", "Ge", "Ge", "Ge", "Ge", "Ge", "Ge", "Ge", "Ge", "Ge", "Ge", "Ge", "Ge", "Ge", "Ge", "Ge", "Ge", "Ge", "Ge", "Ge", "Ge", "Ge", "Ge", "Ge", "Ge", "Ge", "Ge", "Ge", "Ge", "Ge", "Ge", "Ge", "Ge", "Ge", "Ge", "Ge", "Ge", "Ge", "Ge", "Ge", "Ge", "Ge", "Ge", "Ge", "Ge", "Ge", "Ge", "Ge", "Ge", "Ge", "Ge", "Ge", "Ge", "Ge", "Ge", "Ge", "Ge", "Ge", "Ge", "Ge", "Ge", "Sc", "Ge", "Ge", "Ge", "Ge", "Ga", "Sc", "Sc", "Sc", "Ga", "Ga", "Ge", "Ga", "Ga", "Ga", "Sc", "Sc", "Sc", "Ga", "Ga", "Ga", "Ga", "Ga", "Ga", "Sc", "Sc", "Sc", "Ga", "Ga", "Ga", "Ga", "Ga", "Ga", "Sc", "Sc", "Sc", "Ga", "Ga", "Ga", "Ga", "Ga", "Ga", "Sc", "Sc", "Sc", "Ga", "Ga", "Ga", "Ga", "Ga", "Ga", "Sc", "Sc", "Sc"], "cartesian_positions_angstrom": [[-3.879, -9.108, -15.251], [-7.744, -5.46, -15.324], [-3.712, -1.675, -15.264], [-6.399, -1.175, -15.06], [-2.241, -4.855, -15.064], [-6.395, -8.565, -14.863], [-9.58, -7.531, -14.374], [-5.519, -3.734, -14.42], [-5.54, -11.286, -14.322], [-10.262, -10.143, -13.62], [-6.168, -6.341, -13.455], [-8.435, -2.423, -13.58], [-3.58, -5.805, -13.179], [-2.932, -3.143, -12.97], [-7.427, -9.764, -12.833], [-4.656, -0.966, -12.7], [-8.443, -4.941, -12.466], [-4.415, -8.347, -12.364], [-7.517, -0.417, -12.193], [-6.465, -2.881, -11.969], [-9.193, -8.139, -11.776], [-1.683, -1.627, -10.938], [-4.132, -5.856, -10.393], [-2.15, -4.328, -10.186], [-5.991, -9.63, -10.235], [-7.9, -11.366, -10.161], [-6.212, -4.454, -10.071], [-8.237, -6.003, -10.033], [-9.783, -9.738, -9.942], [-3.92, -10.979, -9.874], [-2.019, -2.887, -8.09], [-4.033, -7.017, -8.117], [-6.018, -2.9, -8.099], [-4.005, -1.404, -8.083], [-7.998, -1.414, -8.081], [-5.987, -8.508, -8.029], [-8.014, -7.144, -7.926], [-10.045, -8.438, -7.914], [-10.033, -9.932, -6.02], [-6.02, -9.932, -6.02], [-6.02, -4.257, -6.02], [-2.007, -4.257, -6.02], [-8.027, -5.676, -6.02], [-4.013, -5.676, -6.02], [-8.027, -11.351, -6.02], [-4.013, -11.351, -6.02], [-8.027, -7.095, -4.013], [-4.013, -7.095, -4.013], [-4.013, -1.419, -4.013], [-8.027, -1.419, -4.013], [-6.02, -2.838, -4.013], [-2.007, -2.838, -4.013], [-6.02, -8.514, -4.013], [-10.033, -8.514, -4.013], [-6.02, -4.257, -2.007], [-2.007, -4.257, -2.007], [-6.02, -9.932, -2.007], [-10.033, -9.932, -2.007], [-8.027, -11.351, -2.007], [-4.013, -11.351, -2.007], [-4.013, -5.676, -2.007], [-8.027, -5.676, -2.007], [-4.013, -1.419, 0.0], [-8.027, -1.419, 0.0], [-4.013, -7.095, 0.0], [-8.027, -7.095, 0.0], [-6.02, -8.514, 0.0], [-10.033, -8.514, 0.0], [-2.007, -2.838, 0.0], [-6.02, -2.838, 0.0], [-6.02, -9.932, 2.007], [-10.033, -9.932, 2.007], [-2.007, -4.257, 2.007], [-6.02, -4.257, 2.007], [-4.013, -5.676, 2.007], [-8.027, -5.676, 2.007], [-4.013, -11.351, 2.007], [-8.027, -11.351, 2.007], [-4.013, -7.095, 4.013], [-8.027, -7.095, 4.013], [-8.027, -1.419, 4.013], [-4.013, -1.419, 4.013], [-2.007, -2.838, 4.013], [-6.02, -2.838, 4.013], [-10.033, -8.514, 4.013], [-6.02, -8.514, 4.013], [-2.007, -4.257, 6.02], [-6.02, -4.257, 6.02], [-10.033, -9.932, 6.02], [-6.02, -9.932, 6.02], [-4.013, -11.351, 6.02], [-8.027, -11.351, 6.02], [-8.027, -5.676, 6.02], [-4.013, -5.676, 6.02], [-8.029, -7.096, 8.021], [-8.017, -1.414, 8.027], [-4.032, -7.099, 8.034], [-4.006, -1.422, 8.04], [-2.002, -2.836, 8.041], [-10.035, -8.525, 8.034], [-6.035, -8.537, 8.043], [-6.016, -2.834, 8.053], [-8.052, -5.6, 9.963], [-4.058, -5.641, 10.016], [-9.988, -9.96, 10.042], [-6.008, -9.991, 10.044], [-7.999, -0.042, 10.06], [-2.049, -4.237, 10.064], [-3.994, -0.082, 10.111], [-6.061, -4.196, 10.12], [-3.98, -7.152, 11.946], [-7.89, -6.968, 11.958], [-9.894, -8.435, 11.988], [-6.002, -8.558, 12.041], [-8.098, -1.519, 12.052], [-4.078, -1.641, 12.117], [-1.986, -3.12, 12.278], [-6.108, -3.062, 12.364], [-7.592, -10.53, 13.198], [-4.379, -10.961, 13.647], [-10.212, -9.755, 14.037], [-4.272, -6.05, 14.095], [-7.151, -5.934, 14.128], [-3.006, -2.063, 14.524], [-6.018, -1.226, 14.562], [-1.872, -4.751, 14.774], [-5.702, -8.679, 14.916], [-7.177, -3.684, 15.295], [-2.775, -7.667, 15.469], [-6.842, -11.233, 15.73], [-4.606, -3.443, 15.81], [-8.312, -7.164, 15.915], [-4.233, -10.902, 16.109], [-9.072, -9.826, 16.65], [-5.123, -6.054, 16.683], [-1.076, -2.203, 16.68], [-4.26, -1.213, 17.324], [-8.268, -4.909, 17.346], [-4.203, -8.654, 17.367], [-2.855, -4.395, 17.524], [-6.713, -0.694, 17.623], [-6.797, -8.178, 17.659], [-6.02, -3.355, 18.355], [-6.034, -10.895, 18.4], [-10.005, -7.087, 18.35], [-6.796, -5.984, 19.109], [-2.792, -2.244, 19.074], [-10.786, -9.788, 19.057], [-8.252, -1.722, 19.367], [-8.269, -9.256, 19.374], [-4.221, -5.463, 19.383], [-9.078, -4.387, 20.107], [-5.043, -0.596, 20.087], [-5.032, -8.156, 20.117], [-4.261, -3.278, 20.822], [-4.231, -10.869, 20.749], [-8.25, -7.074, 20.839], [-2.756, -6.546, 21.109], [-6.798, -2.776, 21.128], [-6.807, -10.315, 21.093], [-6.007, -5.43, 21.896], [-1.992, -1.663, 21.828], [-10.029, -9.219, 21.816], [-6.784, -8.133, 22.578], [-2.823, -4.369, 22.571], [-6.795, -0.562, 22.511], [-8.282, -3.863, 22.852], [-4.23, -0.014, 22.847], [-4.229, -7.518, 22.882], [-9.011, -6.519, 23.626], [-5.039, -2.676, 23.596], [-5.019, -10.263, 23.374]]}, "structure_relaxed_in_r2scan": {"lattice_angstrom": [[-8.027, 0.0, 0.0], [-4.013, -11.351, 0.0], [-0.458, 3.781, 39.672]], "species": ["Ga", "Ga", "Ga", "Ga", "Ga", "Ga", "Sc", "Sc", "Sc", "Ga", "Ge", "Ga", "Ga", "Ga", "Ga", "Sc", "Sc", "Sc", "Ge", "Ge", "Ge", "Sc", "Ge", "Ge", "Ge", "Ge", "Ge", "Ge", "Ge", "Ge", "Ge", "Ge", "Ge", "Ge", "Ge", "Ge", "Ge", "Ge", "Ge", "Ge", "Ge", "Ge", "Ge", "Ge", "Ge", "Ge", "Ge", "Ge", "Ge", "Ge", "Ge", "Ge", "Ge", "Ge", "Ge", "Ge", "Ge", "Ge", "Ge", "Ge", "Ge", "Ge", "Ge", "Ge", "Ge", "Ge", "Ge", "Ge", "Ge", "Ge", "Ge", "Ge", "Ge", "Ge", "Ge", "Ge", "Ge", "Ge", "Ge", "Ge", "Ge", "Ge", "Ge", "Ge", "Ge", "Ge", "Ge", "Ge", "Ge", "Ge", "Ge", "Ge", "Ge", "Ge", "Ge", "Ge", "Ge", "Ge", "Ge", "Ge", "Ge", "Ge", "Ge", "Ge", "Ge", "Ge", "Ge", "Ge", "Ge", "Ge", "Ge", "Ge", "Ge", "Ge", "Ge", "Ge", "Ge", "Ge", "Sc", "Ge", "Ge", "Ge", "Ge", "Ga", "Sc", "Sc", "Sc", "Ga", "Ga", "Ge", "Ga", "Ga", "Ga", "Sc", "Sc", "Sc", "Ga", "Ga", "Ga", "Ga", "Ga", "Ga", "Sc", "Sc", "Sc", "Ga", "Ga", "Ga", "Ga", "Ga", "Ga", "Sc", "Sc", "Sc", "Ga", "Ga", "Ga", "Ga", "Ga", "Ga", "Sc", "Sc", "Sc", "Ga", "Ga", "Ga", "Ga", "Ga", "Ga", "Sc", "Sc", "Sc"], "cartesian_positions_angstrom": [[-3.862, -9.128, -15.297], [-7.766, -5.423, -15.352], [-3.7, -1.678, -15.317], [-6.372, -1.164, -15.102], [-2.251, -4.844, -15.107], [-6.39, -8.581, -14.916], [-9.575, -7.526, -14.425], [-5.511, -3.731, -14.462], [-5.563, -11.307, -14.341], [-10.31, -10.171, -13.623], [-6.187, -6.305, -13.497], [-8.354, -2.455, -13.588], [-3.563, -5.804, -13.238], [-2.866, -3.074, -13.06], [-7.559, -9.773, -13.018], [-4.665, -0.978, -12.718], [-8.447, -4.992, -12.473], [-4.44, -8.324, -12.427], [-7.559, -0.419, -12.18], [-6.427, -2.924, -11.972], [-9.24, -8.165, -11.826], [-1.725, -1.621, -10.934], [-4.13, -5.88, -10.367], [-2.152, -4.317, -10.176], [-5.988, -9.624, -10.234], [-7.895, -11.36, -10.137], [-6.204, -4.457, -10.045], [-8.253, -5.984, -10.012], [-9.777, -9.758, -9.945], [-3.931, -10.994, -9.844], [-2.031, -2.893, -8.086], [-4.04, -7.028, -8.093], [-6.017, -2.898, -8.096], [-4.009, -1.402, -8.071], [-8.002, -1.428, -8.059], [-5.984, -8.529, -8.021], [-8.002, -7.149, -7.92], [-10.044, -8.442, -7.921], [-10.033, -9.932, -6.02], [-6.02, -9.932, -6.02], [-6.02, -4.257, -6.02], [-2.007, -4.257, -6.02], [-8.027, -5.676, -6.02], [-4.013, -5.676, -6.02], [-8.027, -11.351, -6.02], [-4.013, -11.351, -6.02], [-8.027, -7.095, -4.013], [-4.013, -7.095, -4.013], [-4.013, -1.419, -4.013], [-8.027, -1.419, -4.013], [-6.02, -2.838, -4.013], [-2.007, -2.838, -4.013], [-6.02, -8.514, -4.013], [-10.033, -8.514, -4.013], [-6.02, -4.257, -2.007], [-2.007, -4.257, -2.007], [-6.02, -9.932, -2.007], [-10.033, -9.932, -2.007], [-8.027, -11.351, -2.007], [-4.013, -11.351, -2.007], [-4.013, -5.676, -2.007], [-8.027, -5.676, -2.007], [-4.013, -1.419, 0.0], [-8.027, -1.419, 0.0], [-4.013, -7.095, 0.0], [-8.027, -7.095, 0.0], [-6.02, -8.514, 0.0], [-10.033, -8.514, 0.0], [-2.007, -2.838, 0.0], [-6.02, -2.838, 0.0], [-6.02, -9.932, 2.007], [-10.033, -9.932, 2.007], [-2.007, -4.257, 2.007], [-6.02, -4.257, 2.007], [-4.013, -5.676, 2.007], [-8.027, -5.676, 2.007], [-4.013, -11.351, 2.007], [-8.027, -11.351, 2.007], [-4.013, -7.095, 4.013], [-8.027, -7.095, 4.013], [-8.027, -1.419, 4.013], [-4.013, -1.419, 4.013], [-2.007, -2.838, 4.013], [-6.02, -2.838, 4.013], [-10.033, -8.514, 4.013], [-6.02, -8.514, 4.013], [-2.007, -4.257, 6.02], [-6.02, -4.257, 6.02], [-10.033, -9.932, 6.02], [-6.02, -9.932, 6.02], [-4.013, -11.351, 6.02], [-8.027, -11.351, 6.02], [-8.027, -5.676, 6.02], [-4.013, -5.676, 6.02], [-8.029, -7.104, 8.018], [-8.018, -1.408, 8.028], [-4.028, -7.101, 8.031], [-4.011, -1.43, 8.023], [-2.003, -2.828, 8.032], [-10.033, -8.529, 8.037], [-6.032, -8.536, 8.042], [-6.021, -2.828, 8.039], [-8.046, -5.594, 9.944], [-4.065, -5.634, 10.003], [-9.989, -9.958, 10.054], [-6.001, -9.994, 10.048], [-7.996, -0.056, 10.084], [-2.045, -4.24, 10.039], [-3.992, -0.086, 10.092], [-6.062, -4.184, 10.093], [-3.998, -7.154, 11.918], [-7.868, -6.948, 11.944], [-9.896, -8.415, 11.986], [-6.015, -8.554, 12.04], [-8.082, -1.534, 12.073], [-4.07, -1.684, 12.098], [-1.95, -3.174, 12.278], [-6.091, -3.101, 12.361], [-7.587, -10.554, 13.136], [-4.367, -10.974, 13.646], [-10.202, -9.717, 14.038], [-4.296, -6.05, 14.069], [-7.096, -5.884, 14.101], [-2.983, -2.053, 14.469], [-6.016, -1.204, 14.578], [-1.895, -4.768, 14.795], [-5.695, -8.726, 14.896], [-7.146, -3.677, 15.312], [-2.804, -7.628, 15.488], [-6.882, -11.24, 15.695], [-4.54, -3.428, 15.804], [-8.275, -7.169, 15.858], [-4.236, -10.921, 16.108], [-9.058, -9.803, 16.636], [-5.132, -6.039, 16.674], [-1.088, -2.211, 16.67], [-4.296, -1.198, 17.321], [-8.256, -4.918, 17.336], [-4.193, -8.674, 17.37], [-2.828, -4.408, 17.53], [-6.722, -0.668, 17.652], [-6.777, -8.192, 17.643], [-6.004, -3.356, 18.334], [-6.054, -10.892, 18.366], [-10.008, -7.075, 18.318], [-6.807, -6.01, 19.105], [-2.792, -2.225, 19.066], [-10.761, -9.759, 19.091], [-8.255, -1.724, 19.359], [-8.267, -9.24, 19.364], [-4.244, -5.474, 19.353], [-9.084, -4.393, 20.112], [-5.037, -0.603, 20.116], [-5.032, -8.155, 20.114], [-4.259, -3.276, 20.835], [-4.266, -10.847, 20.758], [-8.269, -7.058, 20.859], [-2.785, -6.548, 21.105], [-6.793, -2.794, 21.109], [-6.816, -10.31, 21.079], [-6.003, -5.429, 21.899], [-1.977, -1.667, 21.836], [-10.02, -9.222, 21.836], [-6.786, -8.107, 22.598], [-2.809, -4.364, 22.589], [-6.818, -0.557, 22.511], [-8.266, -3.841, 22.864], [-4.246, -0.046, 22.831], [-4.238, -7.55, 22.883], [-9.055, -6.509, 23.634], [-5.034, -2.699, 23.618], [-5.054, -10.261, 23.406]]}}, {"contact_face": "(110)", "contact_strains_percent": [3.4, -3.8], "area_angstrom2": 91.1, "formula": "Ga46Ge109Sc29", "electron_barrier_eV": 0.42, "hole_barrier_eV": 0.23, "interface_energy_J_per_m2": 0.57, "rough_electron_barriers_at_the_semiconductors_upper_and_lower_faces_from_the_field_in_its_middle_eV": [0.52, 0.33], "k_mesh": [4, 2, 1], "largest_force_eV_per_angstrom": 0.059, "relaxation_settled": true, "thickest_mixed_layer_angstrom": 2.7, "contact_atoms": 75, "contact_atoms_over_3.6_angstrom_from_the_semiconductors": 47, "structure_from_the_learned_potential": {"lattice_angstrom": [[-8.027, 0.0, 0.0], [-4.013, -11.351, 0.0], [-3.027, -2.62, 42.008]], "species": ["Ga", "Ga", "Ga", "Ga", "Ga", "Ga", "Sc", "Sc", "Sc", "Ga", "Ge", "Ga", "Ga", "Ga", "Ga", "Sc", "Sc", "Ge", "Ge", "Ge", "Sc", "Sc", "Ge", "Ge", "Ge", "Ge", "Ge", "Ge", "Ge", "Ge", "Ge", "Ge", "Ge", "Ge", "Ge", "Ge", "Ge", "Ge", "Ge", "Ge", "Ge", "Ge", "Ge", "Ge", "Ge", "Ge", "Ge", "Ge", "Ge", "Ge", "Ge", "Ge", "Ge", "Ge", "Ge", "Ge", "Ge", "Ge", "Ge", "Ge", "Ge", "Ge", "Ge", "Ge", "Ge", "Ge", "Ge", "Ge", "Ge", "Ge", "Ge", "Ge", "Ge", "Ge", "Ge", "Ge", "Ge", "Ge", "Ge", "Ge", "Ge", "Ge", "Ge", "Ge", "Ge", "Ge", "Ge", "Ge", "Ge", "Ge", "Ge", "Ge", "Ge", "Ge", "Ge", "Ge", "Ge", "Ge", "Ge", "Ge", "Ge", "Ge", "Ge", "Ge", "Ge", "Ge", "Ge", "Ge", "Ge", "Ge", "Ge", "Ge", "Ge", "Ge", "Ge", "Ge", "Ge", "Ge", "Ge", "Ge", "Ge", "Sc", "Ge", "Ge", "Ga", "Ge", "Ge", "Ge", "Sc", "Sc", "Sc", "Ga", "Ga", "Ge", "Ga", "Ga", "Sc", "Sc", "Sc", "Ga", "Ga", "Ga", "Ga", "Ga", "Ga", "Sc", "Sc", "Sc", "Ga", "Ga", "Ga", "Ga", "Ga", "Ga", "Sc", "Sc", "Sc", "Ga", "Ga", "Ga", "Ga", "Ga", "Ga", "Sc", "Sc", "Sc", "Ga", "Ga", "Ga", "Ga", "Ga", "Ga", "Sc", "Sc", "Sc", "Ga", "Ga", "Ga", "Ga", "Ga", "Ga", "Sc", "Sc", "Sc"], "cartesian_positions_angstrom": [[-7.393, -6.791, -18.005], [-11.443, -10.508, -17.902], [-3.544, -2.861, -17.885], [-7.106, -1.627, -17.505], [-3.035, -5.354, -17.511], [-7.201, -9.246, -17.526], [-9.819, -8.282, -16.892], [-5.802, -4.522, -16.955], [-1.735, -0.621, -16.747], [-8.563, -5.634, -16.214], [-4.873, -1.574, -16.174], [-4.725, -9.298, -16.161], [-1.705, -3.339, -16.0], [-4.261, -6.867, -15.982], [-8.369, -10.486, -15.571], [-6.842, -7.602, -15.054], [-7.285, -2.338, -14.78], [-10.464, -9.626, -14.442], [-0.362, 0.063, -14.268], [-6.843, -4.898, -14.283], [-3.932, -3.138, -14.098], [-10.059, -6.755, -14.096], [-4.571, -5.766, -13.826], [-6.69, -10.615, -13.662], [-9.332, -4.215, -13.692], [-5.917, -2.751, -12.244], [-8.07, -7.095, -12.271], [-3.816, -1.083, -12.174], [-6.212, -8.693, -12.073], [-10.059, -8.708, -12.089], [-7.913, -1.248, -12.066], [-4.139, -7.32, -11.958], [-1.882, -2.663, -11.875], [-6.024, -4.204, -10.181], [-8.013, -5.696, -10.18], [-4.046, -5.696, -10.078], [-2.007, -4.285, -10.037], [-4.004, -11.306, -9.999], [-6.05, -9.93, -9.968], [-10.01, -9.956, -9.982], [-3.992, -0.031, -9.97], [-6.039, -2.883, -8.072], [-8.002, -7.043, -8.079], [-4.013, -7.064, -8.032], [-2.005, -2.873, -8.026], [-8.03, -1.436, -8.029], [-10.013, -8.469, -8.023], [-6.014, -8.482, -8.003], [-4.026, -1.475, -8.0], [-10.033, -9.932, -6.02], [-6.02, -9.932, -6.02], [-6.02, -4.257, -6.02], [-2.007, -4.257, -6.02], [-8.027, -5.676, -6.02], [-4.013, -5.676, -6.02], [-8.027, -11.351, -6.02], [-4.013, -11.351, -6.02], [-8.027, -7.095, -4.013], [-4.013, -7.095, -4.013], [-4.013, -1.419, -4.013], [-8.027, -1.419, -4.013], [-6.02, -2.838, -4.013], [-2.007, -2.838, -4.013], [-6.02, -8.514, -4.013], [-10.033, -8.514, -4.013], [-6.02, -4.257, -2.007], [-2.007, -4.257, -2.007], [-6.02, -9.932, -2.007], [-10.033, -9.932, -2.007], [-8.027, -11.351, -2.007], [-4.013, -11.351, -2.007], [-4.013, -5.676, -2.007], [-8.027, -5.676, -2.007], [-4.013, -1.419, 0.0], [-8.027, -1.419, 0.0], [-4.013, -7.095, 0.0], [-8.027, -7.095, 0.0], [-6.02, -8.514, 0.0], [-10.033, -8.514, 0.0], [-2.007, -2.838, 0.0], [-6.02, -2.838, 0.0], [-6.02, -9.932, 2.007], [-10.033, -9.932, 2.007], [-2.007, -4.257, 2.007], [-6.02, -4.257, 2.007], [-4.013, -5.676, 2.007], [-8.027, -5.676, 2.007], [-4.013, -11.351, 2.007], [-8.027, -11.351, 2.007], [-4.013, -7.095, 4.013], [-8.027, -7.095, 4.013], [-8.027, -1.419, 4.013], [-4.013, -1.419, 4.013], [-2.007, -2.838, 4.013], [-6.02, -2.838, 4.013], [-10.033, -8.514, 4.013], [-6.02, -8.514, 4.013], [-2.007, -4.257, 6.02], [-6.02, -4.257, 6.02], [-10.033, -9.932, 6.02], [-6.02, -9.932, 6.02], [-4.013, -11.351, 6.02], [-8.027, -11.351, 6.02], [-8.027, -5.676, 6.02], [-4.013, -5.676, 6.02], [-8.033, -7.164, 7.951], [-5.952, -8.47, 8.006], [-8.068, -1.424, 8.017], [-10.042, -8.515, 8.001], [-3.966, -7.027, 8.066], [-6.075, -2.852, 8.053], [-4.027, -1.454, 8.067], [-2.007, -2.915, 8.11], [-6.078, -4.554, 9.88], [-8.137, -5.879, 9.992], [-5.919, -9.855, 10.023], [-7.959, -11.241, 10.03], [0.005, -0.1, 10.074], [-10.138, -9.836, 10.086], [-3.914, -5.848, 10.252], [-1.92, -4.199, 10.262], [-4.183, -2.901, 11.257], [-6.532, -1.216, 11.81], [-10.585, -7.995, 11.863], [-8.142, -7.271, 12.036], [-2.74, -0.657, 12.107], [-6.704, -3.716, 12.127], [-6.264, -8.942, 12.313], [-1.082, -2.608, 12.794], [-4.972, -6.37, 12.795], [-8.915, -10.284, 12.819], [-3.98, -9.231, 13.547], [-3.159, -4.395, 13.645], [-7.505, -5.924, 13.982], [-3.876, -1.917, 13.888], [-7.262, -0.297, 13.967], [-10.073, -7.051, 14.544], [-6.171, -10.927, 14.562], [-6.176, -3.414, 14.751], [-8.99, -4.248, 15.235], [-4.92, -0.239, 15.434], [-8.184, -9.037, 15.326], [-4.584, -7.891, 15.54], [-8.473, -1.778, 15.628], [-4.296, -5.424, 15.686], [-11.268, -10.164, 16.413], [-3.258, -2.564, 16.484], [-7.228, -6.383, 16.568], [-6.089, -9.248, 16.977], [-6.047, -1.723, 17.122], [-1.947, -5.543, 17.147], [-9.495, -8.058, 17.323], [-1.541, -0.353, 17.397], [-5.543, -4.178, 17.466], [-4.302, -7.126, 18.2], [-8.371, -10.922, 18.162], [-8.339, -3.382, 18.129], [-7.195, -0.401, 18.857], [-3.149, -4.192, 18.866], [-7.061, -7.984, 18.901], [-6.599, -5.531, 19.25], [-10.644, -9.309, 19.161], [-2.605, -1.739, 19.192], [-5.439, -10.126, 19.882], [-5.452, -2.551, 19.916], [-9.446, -6.374, 19.846], [-8.273, -9.316, 20.563], [-8.279, -1.768, 20.612], [-4.239, -5.534, 20.656], [-3.718, -7.978, 20.952], [-3.759, -0.397, 20.933], [-7.758, -4.198, 20.961], [-6.568, -7.14, 21.683], [-10.586, -10.965, 21.62], [-2.561, -3.353, 21.664], [-1.376, -0.377, 22.332], [-5.345, -4.141, 22.402], [-9.362, -7.957, 22.307], [-9.016, -5.506, 22.632], [-4.861, -9.286, 22.708], [-4.849, -1.706, 22.751], [-7.681, -10.13, 23.327], [-7.693, -2.615, 23.393], [-3.657, -6.371, 23.42]]}, "structure_relaxed_in_r2scan": {"lattice_angstrom": [[-8.027, 0.0, 0.0], [-4.013, -11.351, 0.0], [-3.022, -2.595, 42.038]], "species": ["Ga", "Ga", "Ga", "Ga", "Ga", "Ga", "Sc", "Sc", "Sc", "Ga", "Ge", "Ga", "Ga", "Ga", "Ga", "Sc", "Sc", "Ge", "Ge", "Ge", "Sc", "Sc", "Ge", "Ge", "Ge", "Ge", "Ge", "Ge", "Ge", "Ge", "Ge", "Ge", "Ge", "Ge", "Ge", "Ge", "Ge", "Ge", "Ge", "Ge", "Ge", "Ge", "Ge", "Ge", "Ge", "Ge", "Ge", "Ge", "Ge", "Ge", "Ge", "Ge", "Ge", "Ge", "Ge", "Ge", "Ge", "Ge", "Ge", "Ge", "Ge", "Ge", "Ge", "Ge", "Ge", "Ge", "Ge", "Ge", "Ge", "Ge", "Ge", "Ge", "Ge", "Ge", "Ge", "Ge", "Ge", "Ge", "Ge", "Ge", "Ge", "Ge", "Ge", "Ge", "Ge", "Ge", "Ge", "Ge", "Ge", "Ge", "Ge", "Ge", "Ge", "Ge", "Ge", "Ge", "Ge", "Ge", "Ge", "Ge", "Ge", "Ge", "Ge", "Ge", "Ge", "Ge", "Ge", "Ge", "Ge", "Ge", "Ge", "Ge", "Ge", "Ge", "Ge", "Ge", "Ge", "Ge", "Ge", "Ge", "Ge", "Sc", "Ge", "Ge", "Ga", "Ge", "Ge", "Ge", "Sc", "Sc", "Sc", "Ga", "Ga", "Ge", "Ga", "Ga", "Sc", "Sc", "Sc", "Ga", "Ga", "Ga", "Ga", "Ga", "Ga", "Sc", "Sc", "Sc", "Ga", "Ga", "Ga", "Ga", "Ga", "Ga", "Sc", "Sc", "Sc", "Ga", "Ga", "Ga", "Ga", "Ga", "Ga", "Sc", "Sc", "Sc", "Ga", "Ga", "Ga", "Ga", "Ga", "Ga", "Sc", "Sc", "Sc", "Ga", "Ga", "Ga", "Ga", "Ga", "Ga", "Sc", "Sc", "Sc"], "cartesian_positions_angstrom": [[-7.381, -6.808, -17.995], [-11.473, -10.48, -17.919], [-3.525, -2.876, -17.816], [-7.095, -1.618, -17.515], [-3.001, -5.379, -17.494], [-7.192, -9.277, -17.529], [-9.792, -8.266, -16.907], [-5.784, -4.52, -17.007], [-1.69, -0.589, -16.734], [-8.546, -5.632, -16.212], [-4.889, -1.577, -16.141], [-4.692, -9.273, -16.15], [-1.65, -3.327, -15.991], [-4.32, -6.839, -16.004], [-8.339, -10.484, -15.58], [-6.864, -7.606, -14.998], [-7.267, -2.328, -14.749], [-10.418, -9.616, -14.439], [-0.33, 0.102, -14.259], [-6.833, -4.897, -14.309], [-3.974, -3.157, -14.111], [-10.102, -6.76, -14.09], [-4.589, -5.775, -13.811], [-6.685, -10.634, -13.647], [-9.366, -4.226, -13.706], [-5.913, -2.72, -12.216], [-8.094, -7.092, -12.25], [-3.822, -1.069, -12.149], [-6.243, -8.709, -12.038], [-10.06, -8.715, -12.073], [-7.929, -1.242, -12.06], [-4.162, -7.353, -11.946], [-1.903, -2.658, -11.89], [-6.02, -4.193, -10.168], [-8.014, -5.685, -10.186], [-4.058, -5.701, -10.088], [-2.014, -4.283, -10.056], [-4.004, -11.312, -9.984], [-6.052, -9.949, -9.941], [-10.012, -9.958, -9.964], [-3.998, -0.033, -9.946], [-6.04, -2.88, -8.063], [-8.003, -7.035, -8.082], [-4.012, -7.061, -8.034], [-2.01, -2.881, -8.031], [-8.035, -1.445, -8.027], [-10.012, -8.463, -8.021], [-6.015, -8.474, -7.999], [-4.029, -1.481, -7.991], [-10.033, -9.932, -6.02], [-6.02, -9.932, -6.02], [-6.02, -4.257, -6.02], [-2.007, -4.257, -6.02], [-8.027, -5.676, -6.02], [-4.013, -5.676, -6.02], [-8.027, -11.351, -6.02], [-4.013, -11.351, -6.02], [-8.027, -7.095, -4.013], [-4.013, -7.095, -4.013], [-4.013, -1.419, -4.013], [-8.027, -1.419, -4.013], [-6.02, -2.838, -4.013], [-2.007, -2.838, -4.013], [-6.02, -8.514, -4.013], [-10.033, -8.514, -4.013], [-6.02, -4.257, -2.007], [-2.007, -4.257, -2.007], [-6.02, -9.932, -2.007], [-10.033, -9.932, -2.007], [-8.027, -11.351, -2.007], [-4.013, -11.351, -2.007], [-4.013, -5.676, -2.007], [-8.027, -5.676, -2.007], [-4.013, -1.419, 0.0], [-8.027, -1.419, 0.0], [-4.013, -7.095, 0.0], [-8.027, -7.095, 0.0], [-6.02, -8.514, 0.0], [-10.033, -8.514, 0.0], [-2.007, -2.838, 0.0], [-6.02, -2.838, 0.0], [-6.02, -9.932, 2.007], [-10.033, -9.932, 2.007], [-2.007, -4.257, 2.007], [-6.02, -4.257, 2.007], [-4.013, -5.676, 2.007], [-8.027, -5.676, 2.007], [-4.013, -11.351, 2.007], [-8.027, -11.351, 2.007], [-4.013, -7.095, 4.013], [-8.027, -7.095, 4.013], [-8.027, -1.419, 4.013], [-4.013, -1.419, 4.013], [-2.007, -2.838, 4.013], [-6.02, -2.838, 4.013], [-10.033, -8.514, 4.013], [-6.02, -8.514, 4.013], [-2.007, -4.257, 6.02], [-6.02, -4.257, 6.02], [-10.033, -9.932, 6.02], [-6.02, -9.932, 6.02], [-4.013, -11.351, 6.02], [-8.027, -11.351, 6.02], [-8.027, -5.676, 6.02], [-4.013, -5.676, 6.02], [-8.024, -7.156, 7.951], [-5.946, -8.47, 8.006], [-8.069, -1.407, 8.018], [-10.044, -8.485, 7.97], [-3.977, -7.006, 8.07], [-6.082, -2.837, 8.033], [-4.026, -1.448, 8.061], [-1.997, -2.908, 8.107], [-6.096, -4.531, 9.85], [-8.136, -5.884, 9.997], [-5.913, -9.85, 10.03], [-7.968, -11.219, 10.016], [0.039, -0.057, 10.05], [-10.131, -9.769, 10.055], [-3.921, -5.81, 10.253], [-1.89, -4.187, 10.256], [-4.187, -3.016, 11.286], [-6.581, -1.248, 11.788], [-10.554, -7.977, 11.871], [-8.082, -7.279, 12.039], [-2.771, -0.693, 12.069], [-6.71, -3.715, 12.129], [-6.251, -8.987, 12.335], [-1.114, -2.612, 12.815], [-4.966, -6.393, 12.802], [-8.921, -10.283, 12.799], [-3.949, -9.239, 13.524], [-3.198, -4.399, 13.694], [-7.508, -5.863, 13.959], [-3.818, -1.902, 13.892], [-7.3, -0.323, 13.937], [-10.05, -7.073, 14.548], [-6.174, -10.929, 14.575], [-6.152, -3.402, 14.748], [-8.998, -4.243, 15.242], [-4.968, -0.299, 15.408], [-8.26, -9.112, 15.373], [-4.609, -7.908, 15.512], [-8.449, -1.79, 15.639], [-4.281, -5.463, 15.712], [-11.261, -10.182, 16.425], [-3.252, -2.61, 16.47], [-7.232, -6.377, 16.552], [-6.092, -9.255, 16.973], [-6.046, -1.748, 17.148], [-1.969, -5.542, 17.145], [-9.498, -8.045, 17.348], [-1.548, -0.372, 17.385], [-5.551, -4.207, 17.456], [-4.314, -7.126, 18.204], [-8.375, -10.902, 18.144], [-8.34, -3.377, 18.132], [-7.186, -0.407, 18.88], [-3.124, -4.191, 18.898], [-7.102, -7.998, 18.89], [-6.63, -5.546, 19.233], [-10.669, -9.306, 19.165], [-2.605, -1.732, 19.186], [-5.44, -10.13, 19.901], [-5.44, -2.576, 19.926], [-9.445, -6.371, 19.863], [-8.274, -9.312, 20.59], [-8.252, -1.768, 20.642], [-4.266, -5.517, 20.672], [-3.725, -7.964, 20.951], [-3.756, -0.403, 20.933], [-7.752, -4.204, 20.957], [-6.584, -7.111, 21.731], [-10.574, -10.961, 21.645], [-2.558, -3.34, 21.687], [-1.36, -0.389, 22.352], [-5.335, -4.166, 22.464], [-9.342, -7.964, 22.342], [-9.021, -5.489, 22.644], [-4.869, -9.27, 22.703], [-4.843, -1.707, 22.765], [-7.643, -10.114, 23.323], [-7.69, -2.635, 23.407], [-3.642, -6.371, 23.443]]}}], "notes_on_the_results": {"notes": ["in all of its cells the two crystals have mixed, so the interface isn't abrupt: the barrier there is that of the mixed layer found, and not of the contact's own crystal and face, and the interface energy includes the heat of that reaction, as far as this thin cell and short search let it go", "the search could add or remove atoms at the chemical potentials given, as if from a reservoir, and the interface energy includes what that gained; had the two crystals been their only source, with pure elements left over, the same cells would give 1.13 J/m², or less if those elements reacted in turn"]}, "run_times": ["structure search with the learned potential PET-MAD, 5 runs (172 to 185 atoms): 706 to 768 s each on 16 vCPUs (AMD EPYC).", "r²SCAN relaxation in our DFT code, 3 runs (172 to 173 atoms): 277 to 607 s each on 16 vCPUs (Intel Xeon).", "r²SCAN single point in our DFT code (173 atoms): 427 s on 60 vCPUs (AMD EPYC).", "r²SCAN single point in our DFT code, 3 runs (172 to 184 atoms): 103 to 216 s each on 60 vCPUs (AMD EPYC).", "r²SCAN relaxation in our DFT code (184 atoms): 316 s on 60 vCPUs (AMD EPYC)."]}